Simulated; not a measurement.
{"formula": "C27H24FeN2", "space_group": "P1", "property": "effective masses", "method": {"name": "r²SCAN+rVV10 without spin–orbit coupling or phonons, as the bare bands' conductivity masses, averaged over each edge's carriers at 300 K", "program": "The DFT code and BoltzTraP2 26.3.1"}, "notes": ["A carrier's mass is the harmonic mean over directions.", "The distance to the next band is the least at one k-point, among the states within 0.1 eV of the edge.", "A density-of-states mass gives the effective density of states at 300 K, and can lie under the conductivity mass where a band isn't parabolic.", "Values are capped at 50 mₑ. A heavier mass is only rough, and the interpolation's noise can make it far too light.", "Coordinates of k are in the reciprocal axes of the conventional cell.", "The remaining notes are on the crystal's structure and ground state.", "In a crystal of molecules, the gap in r²SCAN+rVV10 was typically 35 to 45% narrower than by G₀W₀ in our tests."], "caution": "Some of these results are doubtful; see the notes after them.", "values": {"electron_mass_mₑ": 5.6, "electron_masses_by_direction_mₑ": {"along a": 2.0, "at 21° from the normal to the ac plane": 30, "at 16° from [1−11]": "over 50"}, "electron_density_of_states_mass_mₑ": 6.6, "effective_density_of_conduction_states_at_300_K_per_cm3": 4.2e+20, "conduction_bottom_at": "zone-boundary point k = (0.5, 0.5, −0.5)", "distance_to_the_next_conduction_band_eV": 0.48, "hole_mass_mₑ": 24, "hole_masses_by_direction_mₑ": {"along b": 10, "at 3° from a": 40, "normal to the ab plane": "over 50"}, "hole_density_of_states_mass_mₑ": 13, "effective_density_of_valence_states_at_300_K_per_cm3": 1.2e+21, "valence_top_at": "Γ", "distance_to_the_next_valence_band_eV": 0.0}, "structure": {"cell": {"a": 7.163, "b": 8.638, "c": 9.72, "alpha": 115.19, "beta": 112.27, "gamma": 91.06}, "sites": [["N", "1a", 0.0134, 0.0025, 0.0048], ["N", "1a", 0.4555, 0.7416, 0.9306], ["H", "1a", 0.0048, 0.6631, 0.2765], ["H", "1a", 0.0451, 0.2564, 0.6192], ["H", "1a", 0.1423, 0.9981, 0.2312], ["H", "1a", 0.0866, 0.3698, 0.1671], ["H", "1a", 0.1381, 0.2186, 0.8984], ["H", "1a", 0.1423, 0.6353, 0.7813], ["H", "1a", 0.2261, 0.8342, 0.7901], ["H", "1a", 0.3113, 0.5841, 0.9898], ["H", "1a", 0.2867, 0.6371, 0.6687], ["H", "1a", 0.2869, 0.9294, 0.4661], ["H", "1a", 0.3381, 0.1877, 0.1459], ["H", "1a", 0.3518, 0.2502, 0.5089], ["H", "1a", 0.3713, 0.1579, 0.7481], ["H", "1a", 0.398, 0.8066, 0.1453], ["H", "1a", 0.5128, 0.8516, 0.7292], ["H", "1a", 0.5758, 0.6673, 0.1211], ["H", "1a", 0.7038, 0.1597, 0.2202], ["H", "1a", 0.6956, 0.4907, 0.638], ["H", "1a", 0.7242, 0.3431, 0.022], ["H", "1a", 0.6882, 0.0262, 0.3783], ["H", "1a", 0.8284, 0.8519, 0.2059], ["H", "1a", 0.9097, 0.7156, 0.527], ["H", "1a", 0.927, 0.5493, 0.9549], ["H", "1a", 0.9866, 0.4231, 0.4129], ["Fe", "1a", 0.7294, 0.2065, 0.7067], ["C", "1a", 0.0085, 0.1421, 0.7778], ["C", "1a", 0.1641, 0.6503, 0.3107], ["C", "1a", 0.2084, 0.4873, 0.2501], ["C", "1a", 0.2687, 0.7111, 0.7848], ["C", "1a", 0.3239, 0.8014, 0.4182], ["C", "1a", 0.4157, 0.4688, 0.2946], ["C", "1a", 0.4351, 0.6996, 0.054], ["C", "1a", 0.4645, 0.3022, 0.2303], ["C", "1a", 0.4725, 0.3037, 0.6354], ["C", "1a", 0.4826, 0.2553, 0.7613], ["C", "1a", 0.5285, 0.7901, 0.4656], ["C", "1a", 0.5787, 0.6218, 0.4039], ["C", "1a", 0.6362, 0.8295, 0.959], ["C", "1a", 0.6488, 0.8775, 0.8409], ["C", "1a", 0.6667, 0.287, 0.2723], ["C", "1a", 0.6548, 0.4317, 0.7036], ["C", "1a", 0.6706, 0.3541, 0.9071], ["C", "1a", 0.7001, 0.9457, 0.5706], ["C", "1a", 0.7772, 0.4624, 0.8712], ["C", "1a", 0.7851, 0.6006, 0.4449], ["C", "1a", 0.7703, 0.041, 0.5033], ["C", "1a", 0.8217, 0.8779, 0.105], ["C", "1a", 0.8276, 0.4369, 0.3811], ["C", "1a", 0.8364, 0.9599, 0.8668], ["C", "1a", 0.8494, 0.0092, 0.743], ["C", "1a", 0.9592, 0.1616, 0.6304], ["C", "1a", 0.9992, 0.9616, 0.1191]], "relaxed_in": "r²SCAN+rVV10", "starting_structure": "a measured one from the Crystallography Open Database"}, "ground_state": {"method": "r²SCAN+rVV10", "program": "dft", "energy_above_hull_meV_per_atom": 173, "magnetic_order": "none"}, "notes_on_the_results": {"notes": ["Electrons, whose edge lies at the zone-boundary point k = (0.5, 0.5, −0.5): 2.01 mₑ along a, 29.9 at 21° from the normal to the ac plane and 97 at 16° from [1−11], with a harmonic mean of 5.55. Their density-of-states mass, with all bands and valleys, is 6.57 mₑ. At the edge's own wavevector, the next band lies 0.64 eV higher. Among the states within 0.1 eV of the edge, that vertical distance falls to about 0.48 eV.", "Holes, whose edge lies at Γ: 10.0 mₑ along b, 40.1 at 3° from a and 760 normal to the ab plane, with a harmonic mean of 23.8. Their density-of-states mass, with all bands and valleys, is 13.4 mₑ. At the edge's own wavevector, the next band lies 0.09 eV lower. Among the states within 0.1 eV of the edge, that vertical distance falls to zero.", "HSE06 puts the valence top at zone-boundary point k = (0.5, 0, −0.5), so the holes' masses may differ from these."], "on_the_method": {"known_error": "We have no test on crystals of molecules or on bands as narrow as its electrons' and holes', whose masses depend strongly on the functional, and whose real carriers often hop as small polarons."}}, "run_times": {"this_property": ["r²SCAN+rVV10 single point with band energies, 4 runs (54 atoms, 24 k-points): from 30 s (bands at 61 k-points) to 76 s (bands at 320 k-points) on 16 vCPUs (AMD EPYC), summing to 3.9 min.", "BoltzTraP2, band interpolation and Boltzmann transport (54 atoms, 4 bands, 313 irreducible k-points): 3 s on 4 vCPUs (AMD EPYC).", "Together these used 62 vCPU-minutes."]}}